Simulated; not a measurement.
{"formula": "PrScO3", "space_group": "Pnma", "property": "relaxed structure and ground state", "method": {"name": "r²SCAN0", "program": "our DFT code", "in_general": "The crystal is relaxed with density functional theory in our DFT code, a plane-wave PAW code, using r²SCAN0, a hybrid of r²SCAN with a quarter of exact exchange, with spin. DFT starts from a learned potential's guess (PET-MAD or PET-OMat) where that lies near the starting structure, and from the starting structure too where the guess goes far. A few collinear magnetic orders are tried wherever a moment survives, and the relaxation keeps the starting symmetry unless such an order lowers it. All this is at 0 K, for perfectly ordered crystals, without zero-point energy, spin–orbit coupling, a Hubbard U or long-range dispersion forces. Here r²SCAN relaxes each crystal first and searches its magnetic orders. r²SCAN0 then relaxes it again on a coarser k-mesh, and its energy is corrected to the usual mesh by the change that r²SCAN shows between the two. In HSE06, where we tested it, that leaves an error of about 2 meV per atom in an insulator, and up to 20 in a metal. Where both functionals give a crystal no moments and a gap of over 0.15 eV, and r²SCAN shows that the coarser mesh displaces its structure, that is corrected in the same way.", "caveats": ["Holding 4f in the core can leave false steps in formation energy against La and Lu, which keep it in the valence. We haven't measured them in r²SCAN0. A frozen 4f shell overstates the lanthanides' contraction. In our r²SCAN tests against measured cells, insulators' volumes were typically 2% too large with Pr or Nd and 1 to 2% too small with Dy to Tm, against 0.5% too large with Y, La or Lu.", "Pr's filled 4f level can really lie above the anions' bands, and narrow the gap greatly. Pr₂O₃'s measured optical gap is 3.9 eV (quoted by Boust et al., arXiv:2110.00400), while in our test HSE06 gave 5.3 with that shell frozen.", "Our PAW files hold the 4f electrons of Pr in the core, as those of a trivalent ion, so its 4f moments and levels are left out unless a method treats that shell by name."]}, "notes": ["Pr is calculated as trivalent, with its 4f electrons held in the core, so their moment and levels are left out. Its PAW file is pslibrary's, regenerated by Quantum ESPRESSO 7.5's atomic code with an added f projector that was set by agreement with VASP."], "values": {"volume_Å3_per_atom": 12.99, "density_g_per_cm3": 5.98, "formation_energy_eV_per_atom": -3.857, "band_gap_eV": 7.26, "least_direct_gap_eV": 7.26, "magnetic_order_without_4f_moments": "none"}, "structure": {"cell": {"a": 5.787, "b": 8.018, "c": 5.598}, "sites": [["Pr", "4c", 0.0531, 0.25, 0.4858], ["Sc", "4a", 0, 0, 0], ["O", "4c", 0.4638, 0.25, 0.6022], ["O", "8d", 0.2026, 0.5543, 0.7018]], "relaxed_in": "r²SCAN0", "starting_structure": "a measured one from the Crystallography Open Database", "before_relaxation": {"space_group": "Pnma", "cell": {"a": 5.78, "b": 8.025, "c": 5.608}, "sites": [["Pr", "4c", 0.0507, 0.25, 0.4879], ["Sc", "4a", 0, 0, 0], ["O", "4c", 0.4605, 0.25, 0.6052], ["O", "8d", 0.1992, 0.5555, 0.6977]]}}, "measured": ["Measured at 298 K: a = 5.780 Å, b = 8.025 Å and c = 5.608 Å (Gesing et al., Zeitschrift für Kristallographie - New Crystal Structures 224, 365, 2009; COD 8103032). The relaxed volume is 0.1% smaller. In the measured cell, the relaxed fractional coordinates put every atom within 0.04 Å of its measured place."], "notes_on_the_results": {"notes": ["Relaxed PrScO₃: space group Pnma, 20 atoms in the primitive cell, 12.99 Å³ per atom, 5.98 g/cm³", "Neighbours: Pr has 8 O at 2.36 to 2.86 Å [1 more O at 3.33 Å]. Sc has 6 O (2 at 2.09 and 4 at 2.10 Å) [ScO₆ octahedron]. O1 has 2 Sc at 2.10 Å (146° apart) and 2 Pr at 2.36 and 2.46 Å. O2 has 2 Sc at 2.09 and 2.10 Å (148° apart) and 3 Pr (1 at 2.40, 1 at 2.64 and 1 at 2.86 Å). The shortest Pr–Sc distance is 3.27 Å and Pr–Pr 3.92 Å.", "Formation energy: −3.857 eV per atom, from double hcp Pr (space group P6_3/mmc), hcp Sc (space group P6_3/mmc, ferromagnetic in the lowest state that our search found in r²SCAN0, unlike the real metal) and O₂ molecules.", "Holding 4f in the core can leave false steps in formation energy against La and Lu, which keep it in the valence. We haven't measured them in r²SCAN0. A frozen 4f shell overstates the lanthanides' contraction. In our r²SCAN tests against measured cells, insulators' volumes were typically 2% too large with Pr or Nd and 1 to 2% too small with Dy to Tm, against 0.5% too large with Y, La or Lu. Pr's filled 4f level can really lie above the anions' bands, and narrow the gap greatly. Pr₂O₃'s measured optical gap is 3.9 eV (quoted by Boust et al., arXiv:2110.00400), while in our test HSE06 gave 5.3 with that shell frozen.", "Magnetism: no moments. Pr's 4f moment is left out, since its 4f electrons are held in the core.", "r²SCAN had relaxed the crystal to 13.15 Å³ per atom.", "Band gap (r²SCAN0): 7.26 eV, direct, at Γ. On this structure r²SCAN's gap is 4.91 eV, and direct."]}, "run_times": {"this_calculation": ["Our DFT code, r²SCAN single point, 4 runs (20 atoms): from 12 s (18 k-points) to 26 s (150 k-points) on 4 vCPUs (Intel Xeon), summing to 82 s.", "Our DFT code, r²SCAN relaxation (20 atoms, 36 k-points, 6 steps): 22 s on 4 vCPUs (Intel Xeon).", "Our DFT code, r²SCAN0 relaxation (20 atoms, 18 k-points, 6 steps): 4.1 min on 16 vCPUs (Intel Xeon).", "Our DFT code, r²SCAN single point with band energies (20 atoms, 36 k-points, bands at 72 k-points): 8 s on 16 vCPUs (AMD EPYC).", "Our DFT code, r²SCAN single point with band energies, 2 runs (20 atoms, 36 k-points): 16 s (bands at 14 k-points) and 16 s (bands at 10 k-points) on 4 vCPUs (Intel Xeon).", "Our DFT code, r²SCAN0 single point with band energies (20 atoms, 24 k-points, bands at 3 k-points): 53 s on 16 vCPUs (AMD EPYC).", "Together these used 91 vCPU-minutes."]}}